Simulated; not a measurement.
{"material": "amorphous Zr₅₄La₃₈Ba₈ oxide", "nominal_atomic_percent": {"Ba": 2.93, "La": 13.92, "O": 63.37, "Zr": 19.78}, "how_its_cells_were_made": "The learned potential PET-MAD-S 1.6 cooled 6 melts of about 101 atoms (starting temperature 3800 to 4300 K) at 84 to 96 K/ps, with its pressure corrected to DFT's, to 45% of their starting temperature, and then to 300 K in a few ps. VASP, in r²SCAN+rVV10 without spin, then relaxed each glass's atoms and volume at 0 K. Springs kept the hot anions from pairing. So fast a quench leaves more disorder than a real glass has, and the composition may really crystallise or unmix.", "cell": "Number 2 of 6. One cell's values scatter about the glass's.", "atoms_in_the_cell": {"Ba": 3, "La": 14, "O": 64, "Zr": 20}, "structure": {"method": "A learned potential's quench, last relaxed in r²SCAN+rVV10 by our DFT code.", "cubic_cell_side_angstrom": 11.536, "positions_angstrom": {"Ba": [[9.29, 9.19, 10.77], [9.91, 9.62, 6.25], [0.83, 7.87, 9.07]], "La": [[5.7, 0.44, 10.92], [8.19, 6.24, 8.3], [0.75, 5.16, 3.59], [6.61, 8.27, 5.33], [4.44, 5.88, 7.34], [3.43, 11.06, 8.19], [10.65, 4.88, 11.3], [0.89, 8.4, 2.16], [4.39, 6.69, 3.24], [0.65, 4.79, 7.39], [6.84, 5.86, 0.14], [4.84, 3.15, 2.07], [2.28, 2.74, 9.81], [10.17, 10.98, 3.08]], "O": [[8.91, 3.2, 0.7], [11.32, 0.45, 6.46], [6.01, 10.57, 8.8], [3.47, 3.63, 11.53], [7.29, 8.03, 1.17], [4.11, 7.87, 5.58], [7.53, 2.09, 6.37], [7.94, 6.76, 3.88], [10.02, 4.09, 4.28], [7.33, 3.36, 3.42], [3.15, 9.24, 1.85], [5.03, 0.66, 6.82], [4.78, 2.91, 4.79], [1.36, 9.15, 11.2], [7.91, 11.42, 0.24], [10.65, 11.4, 10.74], [2.92, 1.67, 2.3], [1.03, 1.76, 0.03], [3.68, 6.98, 0.3], [2.47, 1.05, 6.61], [7.08, 1.64, 9.07], [5.5, 8.81, 3.22], [5.56, 3.67, 7.3], [5.47, 5.36, 9.57], [6.09, 7.61, 7.62], [8.18, 9.61, 3.17], [3.76, 8.68, 9.32], [5.61, 5.31, 1.87], [5.5, 9.45, 11.37], [3.26, 11.13, 11.11], [7.39, 7.68, 10.0], [10.35, 6.17, 9.3], [1.91, 9.78, 6.78], [0.92, 3.56, 5.36], [9.45, 1.48, 4.13], [9.13, 6.21, 0.85], [10.53, 2.99, 7.24], [11.4, 3.53, 2.08], [7.42, 10.24, 6.17], [5.31, 11.5, 1.83], [6.02, 2.76, 11.43], [11.28, 6.23, 5.9], [5.64, 5.6, 5.23], [1.36, 0.39, 9.2], [10.55, 6.88, 3.43], [10.0, 2.11, 9.65], [2.17, 6.72, 7.15], [1.36, 4.9, 10.22], [2.06, 7.18, 3.87], [4.32, 1.86, 9.16], [8.72, 7.43, 6.38], [0.39, 9.73, 4.39], [0.77, 6.17, 1.11], [3.14, 10.9, 4.29], [10.29, 9.06, 1.59], [2.86, 3.86, 7.58], [7.88, 4.11, 9.29], [8.29, 4.68, 6.4], [10.26, 1.21, 1.64], [1.17, 11.19, 1.74], [0.55, 1.1, 3.99], [8.99, 0.45, 7.83], [2.91, 4.85, 2.4], [10.75, 9.87, 8.58]], "Zr": [[6.63, 3.8, 5.33], [6.95, 0.27, 7.26], [3.38, 11.2, 2.41], [9.2, 2.97, 2.77], [0.92, 1.83, 2.02], [10.92, 2.28, 5.38], [9.26, 1.35, 11.4], [2.21, 8.06, 5.68], [6.56, 9.73, 1.92], [8.97, 7.6, 2.34], [5.85, 3.36, 9.48], [1.14, 11.23, 11.19], [1.48, 11.3, 5.34], [2.54, 5.36, 0.43], [9.42, 5.99, 5.1], [10.86, 0.33, 8.57], [5.82, 8.66, 9.29], [3.5, 8.97, 11.4], [8.64, 2.71, 8.03], [3.99, 2.41, 6.55]]}}, "density": {"method": "The volume that VASP's r²SCAN+rVV10 gave after the learned potential's quench.", "known_error": "It was 4% from the measured density (root mean square) in 45 oxide glasses and dense films.", "g_per_cm3": 5.63}, "thermal_conductivity": {"method": "Calculated by the harmonic theory of Allen and Feldman, in r²SCAN+rVV10 without spin, by our plane-wave PAW DFT code. That relaxed the cell's atoms again at its volume, to 0.003 eV/Å, and found its force constants by perturbation theory, at 500 eV and Γ. They were interpolated to 4×4×4 wavevectors, with the long-ranged forces of the Born charges. A mode's diffusivity sums its couplings to the others by the heat flux, and we gave that sum's delta function a Gaussian's standard deviation of 0.96 meV, which is four spacings of the lower half of the modes. The modes have Bose–Einstein statistics, and the structure is frozen at every temperature. Anharmonicity, the long free paths of sound waves, any electrons' heat and a film's interfaces are left out.", "known_error": "It usually reads low, and it failed its check on films. For about 55 bulk oxide glasses at room temperature, it gave a median 0.8 of the measured value, and 0.65 to 1.1 for eight in ten. About a quarter of those were measured as diffusivities, which we multiplied by our own heat capacities. For 19 oxide and nitride films the median was 0.8 too, but that range was 0.5 to 1.6, and it predicted the changes between one laboratory's films no better than assuming none. In–Zn and In–Ga–Zn oxides read 0.45 to 0.75, and no oxide of Hf or Zr could be checked. Other temperatures are nearly unchecked, and the cold values can be much lower still, as Si₃N₄'s was at 100 K.", "cautions": ["Some of these results are doubtful; see the notes after them."], "at_300_k_w_per_m_k": 0.757, "along_x_y_and_z_at_300_k_w_per_m_k": [0.789, 0.745, 0.738], "by_temperature_w_per_m_k": {"100 K": 0.417, "150 K": 0.555, "200 K": 0.65, "250 K": 0.714, "300 K": 0.757, "400 K": 0.809, "500 K": 0.836, "600 K": 0.853}, "notes_on_the_results": {"cautions": ["In this cell, some interpolated modes away from Γ are imaginary, and are left out."]}}, "dielectric_response": {"method": "Perturbation theory in r²SCAN+rVV10 by our DFT code, on a shifted 2×2×2 mesh, with the ions' part from the harmonic modes at Γ. One soft mode can dominate that part in a cell.", "known_error": "These weren't themselves checked against measurements. In 356 oxide cells both constants were a median 2% above those of a method in VASP, whose static constant erred by about 25% against measured oxides. That one was 1.6 to 1.8 times too high for five of nine films with much La or Zr, and only 0.4 to 0.6 of the four highest measured constants, those of Nb₂O₅, SrTa₂O₆, LaLuO₃ and a bismuth borate.", "electronic_dielectric_constant": 4.23, "static_dielectric_constant": 26.8, "mean_born_charges_e": {"Ba": 2.83, "La": 4.19, "O": -2.56, "Zr": 4.84}}, "run_times": ["r²SCAN+rVV10 relaxation, perturbation theory with a field and Allen–Feldman sums in our DFT code (101 atoms): 764 s on 16 vCPUs (AMD EPYC)."]}